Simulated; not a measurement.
{"formula": "WRu4Al3", "space_group": "I4/mmm", "property": "electric field gradients and quadrupole couplings", "method": {"name": "r²SCAN", "program": "dft", "known_error": "In our tests on 74 crystals, 83 quadrupole couplings of various elements lay typically 10% from the measured ones, and within 25% four times in five, though small ones can be far off."}, "notes": ["The gradients are for atoms at rest. Vzz is the tensor's principal value of largest size. A coupling is the size of eQVzz/h, for the isotope's tabulated quadrupole moment Q (Stone, IAEA, INDC(NDS)-0833, 2021). A site's number counts its element's sites in the structure's order.", "Spin–orbit coupling is left out, which can move the gradients at and beside W. In our tests it moved some heavy elements' by next to nothing, and Bi's in Bi₂Se₃ by over half.", "We haven't compared a gradient at W with measurement, so the known error doesn't cover it."], "caution": "Some of these results are doubtful; see the notes after them.", "structure": {"cell": {"a": 4.262, "c": 12.036}, "sites": [["W", "2a", 0, 0, 0], ["Ru", "8g", 0, 0.5, 0.1256], ["Al", "2b", 0, 0, 0.5], ["Al", "4e", 0, 0, 0.2524]], "relaxed_in": "r²SCAN", "starting_structure": "a guess, made by putting other elements into another crystal's structure, and relaxing or resizing it with learned potentials"}, "values": {"sites": {"W": {"Vzz_1e21_V_per_m2": -1.97, "asymmetry": 0.0}, "Ru": {"Vzz_1e21_V_per_m2": 1.99, "asymmetry": 0.77, "isotope": "101Ru", "quadrupole_coupling_size_MHz": 22.1, "highest_NQR_line_MHz": 6.08}, "Al1": {"Vzz_1e21_V_per_m2": 0.3, "asymmetry": 0.0, "Vzz_axis": "along c", "isotope": "27Al", "quadrupole_coupling_size_MHz": 1.05, "highest_NQR_line_MHz": 0.316}, "Al2": {"Vzz_1e21_V_per_m2": -0.15, "asymmetry": 0.0, "Vzz_axis": "along c", "isotope": "27Al", "quadrupole_coupling_size_MHz": 0.523, "highest_NQR_line_MHz": 0.157}}}, "ground_state": {"method": "r²SCAN", "program": "dft", "energy_above_hull_meV_per_atom": 0, "magnetic_order": "none"}, "notes_on_the_results": {"notes": ["By Löwdin's projections, Al1's p orbital along the axis of Vzz holds 0.72 electrons, and the two across it 0.78 each on average; Al2's p orbital along the axis of Vzz holds 0.78 electrons, and the two across it 0.73 each on average. These counts move charge from anions to cations, so they compare only between sites with like neighbours, and to about 0.03 electron. In our tests an imbalance of under 0.2 electron followed the gradient poorly.", "At W and Ru, a coarser mesh of k-points may change the gradient by up to a quarter, or by 0.04 × 10²¹ V/m² where it is small."]}, "run_times": {"this_property": ["r²SCAN single point with electric field gradients (8 atoms, 4,000 k-points): 11 s on 16 vCPUs (AMD EPYC).", "r²SCAN single point with electric field gradients (8 atoms, 1,728 k-points): 19 s on 4 vCPUs (AMD EPYC).", "r²SCAN single point (8 atoms, 800 k-points): 15 s on 4 vCPUs (AMD EPYC).", "Together these used 5.2 vCPU-minutes."]}}